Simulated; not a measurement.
{"formula": "LaCo3Si2", "space_group": "Imma", "property": "Bader charges", "method": {"name": "r²SCAN, with Bader's analysis of the density", "program": "our DFT code", "known_error": "In our tests on over 100 crystals, our DFT code's and VASP's mean charges of an element differed by 0.01 e in the median, and by about 0.3 e at most, in perchlorates, where our DFT code's match a calculation with all the electrons."}, "notes": ["Sites are numbered by element in the order of the structure's list, and are given only where an element's atoms differ by 0.05 e or more.", "A Bader charge is not an oxidation state: in a salt it's usually smaller, and in an alloy it also counts how the atoms share the space.", "Our own script averages the atoms' charges, and gives any maximum of the density on a bond between two like atoms of a non-metal or metalloid to those atoms.", "Electrons between the atoms, as in an electride, count as an atom's unless the density has a maximum there.", "The remaining notes are on the crystal's structure and ground state.", "r²SCAN puts the magnetic metals Cr, Fe and Co too low in energy beside many of their compounds, so one that has been made can seem unstable, most of all where that element is among its competing phases."], "values": {"mean_charges_e": {"La": 1.4, "Co": -0.52, "Si": 0.08}, "charges_of_unlike_sites_e": {"Co1": -0.46, "Co2": -0.56}, "mean_basin_volumes_Å3": {"La": 19.2, "Co": 13.4, "Si": 12.6}}, "structure": {"cell": {"a": 6.733, "b": 9.351, "c": 5.373}, "sites": [["La", "4e", 0, 0.25, 0.7097], ["Co", "4c", 0.25, 0.25, 0.25], ["Co", "8f", 0.2823, 0, 0], ["Si", "8h", 0, 0.0779, 0.1992]], "relaxed_in": "r²SCAN", "starting_structure": "a calculated one, made by putting other elements into a structure from the Materials Project or the Crystallography Open Database and relaxing it with the learned potential PET-OMat"}, "ground_state": {"method": "r²SCAN", "program": "our DFT code", "energy_above_hull_meV_per_atom": 37, "magnetic_order": "none"}, "run_times": {"this_property": ["Our DFT code, r²SCAN single point with Bader charges (12 atoms, 576 k-points): 26 s on 16 vCPUs (Intel Xeon)."]}}